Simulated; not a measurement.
{"formula": "Ba4Cu3Ge20", "space_group": "Pm-3n", "property": "the elastic constants, and the bulk, shear and Young's moduli, in a hybrid", "method": {"name": "small strains in a hybrid, starting from the crystal as relaxed in r²SCAN0", "program": "dft", "run_in": "r²SCAN0", "as_run": ["The DFT code strained the relaxed crystal in r²SCAN0. Its stresses are corrected for a coarse k-mesh by runs of r²SCAN. r²SCAN has next to no gap there, so that correction is rough. With unscreened exchange a metal's shear constants may be further off. In our tests of HSE06 on six metals, a third fewer k-points along each axis of the coarse mesh moved the bulk modulus by up to 1% and the shear modulus by up to 17%."], "by_quantity": ["elastic constant C₁₁, elastic constant C₁₂, elastic constant C₁₃, elastic constant C₃₃, elastic constant C₄₄, elastic constant C₆₆, isotropic Poisson's ratio, isotropic shear modulus, isotropic Young's modulus: r²SCAN0; perhaps far from converged in the k-mesh"], "in_general": "The crystal is strained slightly along each independent direction, in the hybrid that relaxed it and its own magnetic order. Each cell's atoms are relaxed on a coarse k-mesh, and r²SCAN's change of stress on a fine one corrects for that, except in a magnetic or correlated insulator, or where a strain nearly closes r²SCAN's gap. The moduli are Hill's means at 0 K. The DFT code relaxes the crystal and each strained cell's atoms, and gives the stresses. Our own scripts combine them and fit the constants.", "caveats": ["A hybrid's shear constants of a metal may be far from converged on this k-mesh, and any instability may be the mesh's. In one test in PBE0, C₁₁ − C₁₂ ran from −29 to +86 GPa over five meshes.", "Those differ slightly, which adds to the error of any difference between the runs, and can by itself fail a check."]}, "caution": "Some of these results are doubtful; see the notes after them.", "structure": {"cell": {"a": 10.653}, "sites": [["Ba", "2a", 0, 0, 0], ["Ba", "6c", 0.25, 0, 0.5], ["Cu", "6d", 0.25, 0.5, 0], ["Ge", "16i", 0.1831, 0.1831, 0.1831], ["Ge", "24k", 0, 0.1192, 0.3143]], "relaxed_in": "r²SCAN0", "starting_structure": "a measured one from the Crystallography Open Database"}, "values": {"bulk_modulus_in_GPa": 68, "shear_modulus_in_GPa": 29, "Young's_modulus_in_GPa": 75}, "notes_on_the_results": {"notes": ["The DFT code strained the relaxed crystal in r²SCAN0. Its stresses are corrected for a coarse k-mesh by runs of r²SCAN. r²SCAN has next to no gap there, so that correction is rough. With unscreened exchange a metal's shear constants may be further off. In our tests of HSE06 on six metals, a third fewer k-points along each axis of the coarse mesh moved the bulk modulus by up to 1% and the shear modulus by up to 17%.", "Elastic constants in GPa (atoms relaxed under strains of about 2%): C₁₁ = 96.3, C₁₂ = 54.2, C₄₄ = 35.1.", "A polycrystal, by Hill's mean: bulk modulus 68.3 GPa, shear modulus 28.6 GPa, Young's modulus 75.3 GPa, Poisson's ratio 0.32.", "A strain moves atoms by up to 0.14 Å, so a constant may depend on the strain's size.", "Held at r²SCAN0's lattice and not its own, and with its atoms relaxed, r²SCAN gives a bulk modulus of 67.8 GPa and a shear modulus of 33.5 GPa."]}, "run_times": {"this_calculation": ["r²SCAN relaxation in a fixed cell for the elastic constants, 3 runs (54 atoms, 6×6×6 k-mesh): from 4.8 min (4 steps) to 38 min (7 steps) on 16 vCPUs (AMD EPYC), summing to 75 min.", "r²SCAN0 relaxation in a fixed cell for the elastic constants, 2 runs (54 atoms, 4 k-points): 86 s (5 steps) and 3.6 min (6 steps) on 32 vCPUs (AMD EPYC).", "r²SCAN single point for the elastic constants, 2 runs (54 atoms, 4 k-points): 51 to 52 s each on 4 vCPUs (Intel Xeon).", "r²SCAN single point for the elastic constants, 2 runs (54 atoms, 6×6×6 k-mesh): 6.1 to 17 min each on 16 vCPUs.", "Together these used 29 vCPU-hours."]}}